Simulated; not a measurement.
{"formula": "URu2Si2", "space_group": "I4/mmm", "property": "relaxed structure and ground state", "method": {"name": "r²SCAN0", "program": "dft", "in_general": "The crystal is relaxed with density functional theory in a plane-wave PAW code, using r²SCAN0, a hybrid of r²SCAN with a quarter of exact exchange, with spin. DFT starts from a learned potential's guess (PET-MAD or PET-OMat) where that lies near the starting structure, and from the starting structure too where the guess goes far. A few collinear magnetic orders are tried wherever a moment survives, and the relaxation keeps the starting symmetry unless such an order lowers it. All this is at 0 K, for perfectly ordered crystals, without zero-point energy, spin–orbit coupling, a Hubbard U or long-range dispersion forces. Here r²SCAN relaxes each crystal first and searches its magnetic orders. r²SCAN0 then relaxes it again on a coarser k-mesh, and its energy is corrected to the usual mesh by the change that r²SCAN shows between the two. In HSE06, where we tested it, that leaves an error of about 2 meV per atom in an insulator, and up to 20 in a metal. Where both functionals give a crystal no moments and a gap of over 0.15 eV, and r²SCAN shows that the coarser mesh displaces its structure, that is corrected in the same way.", "caveats": ["Elemental U has several states of the f electrons in r²SCAN0, and we haven't checked that the lowest is found. So a formation energy is less sure than usual.", "The moments on uranium are the spins alone, without the orbital moment, which opposes the spin and is usually as large or larger. The real moments on uranium, and their order, may be quite different, and in many such metals they vanish."]}, "notes": ["The moments on uranium are the spins alone, without the orbital moment, which opposes the spin and is usually as large or larger. The real moments on uranium, and their order, may be quite different, and in many such metals they vanish.", "Uranium has no stable isotope, so this crystal is radioactive.", "r²SCAN0 began from r²SCAN's result, and ran on a coarser k-mesh. Its energy is corrected to the usual mesh by the change that r²SCAN shows between the two, which in a metal leaves it uncertain by 5 to 20 meV per atom.", "Elemental U has several states of the f electrons in r²SCAN0, and we haven't checked that the lowest is found. So a formation energy is less sure than usual."], "structure": {"cell": {"a": 4.159, "c": 9.528}, "sites": [["U", "2a", 0, 0, 0], ["Ru", "4d", 0, 0.5, 0.25], ["Si", "4e", 0, 0, 0.3654]], "relaxed_in": "r²SCAN0", "starting_structure": "a measured one from the Crystallography Open Database", "before_relaxation": {"space_group": "I4/mmm", "cell": {"a": 4.13, "c": 9.6}, "sites": [["U", "2a", 0, 0, 0], ["Ru", "4d", 0, 0.5, 0.25], ["Si", "4e", 0, 0, 0.371]]}}, "values": {"volume_Å3_per_atom": 16.48, "density_g_per_cm3": 10.0, "formation_energy_eV_per_atom": -1.285, "band_gap_eV": 0.0, "magnetic_order": "ferromagnetic", "net_spin_moment_μB_per_formula_unit": 2.71, "largest_atomic_spin_moment_μB": 2.46}, "measured": ["Measured at an unlisted temperature: a = 4.130 Å and c = 9.600 Å (Burlet et al., Journal of Magnetism and Magnetic Materials 108, 202, 1992; COD 1539916). The relaxed volume is 0.7% larger. In the measured cell, the relaxed fractional coordinates put every atom within 0.06 Å of its measured place. One Si atom's nearest Si in the measured crystal lies at 2.48 Å, and in the relaxed one those two lie 2.56 Å apart. Either the calculation or the measurement may be at fault, since published coordinates are often much less sure than the cell."], "notes_on_the_results": {"notes": ["Relaxed URu₂Si₂: space group I4/mmm, 5 atoms in the primitive cell, 16.48 Å³ per atom, 10.00 g/cm³", "Neighbours: U has 8 Ru at 3.16 Å and 8 Si at 3.21 Å [2 more Si at 3.48 Å]. Ru has 4 Si at 2.35 Å, 4 Ru at 2.94 Å and 4 U at 3.16 Å. Si has 4 Ru at 2.35 Å, 1 Si at 2.56 Å and 4 U at 3.21 Å [1 more U at 3.48 Å].", "Formation energy: −1.285 eV per atom, from α-U (space group Cmcm), hcp Ru (space group P6_3/mmc) and Si (space group Fd-3m).", "Magnetism: undecided, since r²SCAN0 can't rank its best parallel and opposed orders. The results here are for the one that is ferromagnetic, with a net moment of 2.71 μB per formula unit (μ₀M = 0.383 T). The moments within atomic spheres, whose radii are about 0.4 of each atom's shortest bond and so grow with it, are U 2.46, Ru −0.11 μB. r²SCAN searched the magnetic orders from seven collinear starts, and its best with opposed spins was then relaxed in r²SCAN0 too. In r²SCAN0 that lies 50 meV per U above parallel spins, give or take 100 on these k-meshes, which is too little to rank them. In r²SCAN itself, the best order with opposed spins lies 0.3 meV per U above parallel spins.", "r²SCAN had relaxed the crystal to 16.57 Å³ per atom.", "Band gap (r²SCAN0): none, so it is a metal."]}, "run_times": {"this_calculation": ["r²SCAN single point, 13 runs: from 7 s (5 atoms, 400 k-points, light settings) to 96 s (20 atoms, 64 k-points, spin-polarised) on 4 vCPUs, summing to 5.8 min.", "r²SCAN single point, 6 runs (spin-polarised): from 15 s (10 atoms, 256 k-points, light settings) to 2.4 min (20 atoms, 288 k-points) on 16 vCPUs, summing to 4.7 min.", "r²SCAN relaxation (5 atoms, 512 k-points, spin-polarised, 6 steps): 57 s on 4 vCPUs (AMD EPYC).", "r²SCAN relaxation, 2 runs (spin-polarised, 4 steps): 72 s (10 atoms, 240 k-points) and 85 s (20 atoms, 120 k-points) on 16 vCPUs (AMD EPYC).", "r²SCAN0 single point, 2 runs (5 atoms, 256 k-points, spin-polarised): 1.7 to 2.6 min each on 16 vCPUs.", "r²SCAN0 single point, 2 runs (20 atoms, 64 k-points, spin-polarised): 13 to 25 min each on 32 vCPUs.", "PBEsol+U single point, 4 runs (spin-polarised): from 4 s (5 atoms, 32 k-points) to 21 s (20 atoms, 12 k-points) on 4 vCPUs (AMD EPYC), summing to 46 s.", "PBEsol+U search for the lowest filling of the orbitals, 2 runs (spin-polarised, light settings): 9 s (5 atoms, 32 k-points) and 24 s (20 atoms, 12 k-points) on 4 vCPUs (AMD EPYC).", "r²SCAN0 relaxation (5 atoms, 256 k-points, spin-polarised, 6 steps): 5.5 min on 16 vCPUs (AMD EPYC).", "r²SCAN0 relaxation (20 atoms, 64 k-points, spin-polarised, 6 steps): 50 min on 32 vCPUs (Intel Xeon).", "Together these used 52 vCPU-hours."]}}